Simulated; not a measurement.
{"formula": "YMg9Pd2", "space_group": "I4_1/amd", "property": "optical response and colour of a metal", "method": {"name": "r²SCAN", "program": "dft", "known_error": "In our tests on 21 metals, its reflectance near 633 nm missed the measured one by 4 percentage points in the median, but by 19 to 28 in copper, TiN and AuAl₂, and in an earlier test by 38 in VN."}, "notes": ["The spectrum is that of independent particles, without local fields or spin–orbit coupling. The free electrons' damping isn't calculated, but taken as 0.1 eV. The transitions between bands are smeared by 0.1 eV, and their lifetimes, which would smooth peaks and dips, are left out.", "A reflectance is a flat surface's at normal incidence, and the colour is that of its mirror reflection in daylight. They and ε are means over polarisations. The film is free-standing and has that mean ε, and the sunlight is AM1.5G. The sphere is far smaller than the wavelength, and a value for a range is a mean over photon energy. The dip is the lowest clear local minimum from 390 to 750 nm, and its place is only rough.", "The lowest plasmon is taken as the first energy at which ε₁ rises through zero with an ε₂ under 2, or under 5 if that zero is sharp. The strongest peak of energy loss can lie far higher. Over 8 eV ε₁ often grazes zero, so the plasmon can be many eV wide, and another zero could have counted. Its energy hasn't been tested against measurement."], "structure": {"origin_choice": 2, "cell": {"a": 11.642, "c": 7.468}, "sites": [["Y", "4a", 0, 0.75, 0.125], ["Mg", "4b", 0, 0.25, 0.375], ["Mg", "32i", 0.1219, 0.0534, 0.1865], ["Pd", "8d", 0, 0, 0.5]], "relaxed_in": "r²SCAN", "starting_structure": "a calculated one from the Alexandria database"}, "values": {"unscreened_plasma_energy_of_free_electrons_eV": 3.61, "least_unscreened_plasma_energy_over_polarisations_eV": 3.46, "polarisation_of_plasmon_and_onset": "none, as they are those of the mean ε", "lowest_plasmon_eV": 11.01, "interband_onset_eV": null, "reflectance_percent": {"450 nm": 60, "550 nm": 67, "633 nm": 73, "650 nm": 74}, "permittivity_at_633_nm": {"ε1": -14, "ε2": 13}, "dip_in_reflectance": {"wavelength_nm": 460, "reflectance_percent": 60}, "interband_ε2": {"0.5 eV": 107, "0.75 eV": 49, "1 eV": 35, "1.25 eV": 31, "1.5 eV": 25, "2 eV": 12, "3 eV": 9.2, "5 eV": 2.6}, "plasmonic_quality_−ε1/ε2_at_633_nm": 1.1, "colour_CIELAB": {"L*": 86, "a*": 3, "b*": 6, "C*": 6}, "sunlight_absorbed_by_an_opaque_piece_percent": 27, "daylight_through_a_10_nm_film_percent": 32, "width_of_hyperbolic_range_eV": 0.0, "absorption_of_a_small_sphere_in_water_um2_per_um3": {"400 to 700 nm": 20, "700 to 1350 nm": 3.4}, "mean_interband_ε2_from_800_to_2500_nm": 43}, "ground_state": {"method": "r²SCAN", "program": "dft", "energy_above_hull_meV_per_atom": 67, "magnetic_order": "none"}, "notes_on_the_results": {"notes": ["The free electrons' plasma energy is 3.61 eV (3.7 across c and 3.5 along c). With the transitions between bands, the lowest plasmon lies at 11.01 eV, where the mean ε₁ rises through zero and ε₂, with the free electrons' part, is 0.54.", "The mean ε₂ of the transitions between bands is already over 1 at 0.3 eV, the lowest energy that is looked at, so no onset is given. A clear window, in which it stays under 1 just above the plasmon, is looked for only where the plasmon lies under 5 eV.", "The absorption of a small sphere of it in water has no strong, clear peak between 0.5 and 5 eV, but rises to 206 μm² per μm³ by 5 eV. The sphere's plasmon needs ε₁ near −3.5 and a small ε₂."]}, "run_times": {"this_property": ["r²SCAN single point with independent-particle optics (24 atoms, 160 k-points, 80-point k-mesh for the optics, 314 bands, k·p interpolation between the k-points): 2.0 min on 16 vCPUs (Intel Xeon)."]}}